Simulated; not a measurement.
{"formula": "YbB6", "space_group": "Pm-3m", "property": "Seebeck coefficient against doping and temperature", "of": {"carriers": "holes"}, "method": {"name": "Boltzmann equation at a constant relaxation time, on r²SCAN's bands with spin–orbit coupling", "program": "The DFT code and BoltzTraP2 26.3.1", "known_error": "In our tests on six undoped semimetals at 300 K, it had the wrong sign in four, and missed the measured coefficients by 9 to 177 μV/K. In later tests with the DFT code on ScAs and WSi₂, whose bands overlap by over 1 eV, it had the right signs, and missed their small coefficients by up to 7 μV/K. In our tests on 18 doped crystals with gaps under 1 eV in r²SCAN, it missed 76 measured coefficients by 24 μV/K in the median, and nine in ten by under 100."}, "notes": ["BoltzTraP2 interpolated the bands from 276 k-points that symmetry leaves distinct, and misses further points near the edges by about 1 meV.", "The undoped values hang on the gap, and the coefficient above all on the assumption that electrons and holes have the same relaxation time.", "Each mass is that of one parabolic band with as many holes and the same conductivity or Seebeck coefficient. Those are of the holes alone, and count the undoped crystal's own among them.", "While one sign of carrier conducts, the coefficient depends on how the relaxation time changes with energy, and not on its length. The second set of values has scattering in proportion to the density of states, which in doped crystals missed measurements by more, nearly always falling short, and sometimes had the wrong sign.", "Doping only moves the Fermi level in the static crystal's bands, which is crude at 10²¹ per cm³. Phonon drag and polarons are left out, and whether the crystal can be so doped or so heated isn't calculated.", "The remaining notes are on the crystal's structure and ground state.", "r²SCAN binds trivalent Yb too weakly, by about 0.6 eV for each Yb atom beyond its usual error, and divalent YbCl₂ by 0.4, in our tests against measurement. It also puts Yb's filled 4f levels too high, which narrows the gap of a compound of divalent Yb or closes it."], "caution": "Some of these results are doubtful; see the notes after them.", "structure": {"cell": {"a": 4.111}, "sites": [["Yb", "1a", 0, 0, 0], ["B", "6f", 0.2006, 0.5, 0.5]], "relaxed_in": "r²SCAN", "starting_structure": "a calculated one from the Materials Project"}, "values": {"net_doping_per_cm3": [1e+18, 1e+19, 1e+20, 1e+21], "seebeck_coefficient_microvolt_per_K": {"300 K": [-121, -121, -123, -132], "600 K": [-101, -101, -102, -111], "900 K": [-91, -91, -92, -98]}, "seebeck_coefficient_with_scattering_by_density_of_states_microvolt_per_K": {"300 K": [-192, -192, -196, -228], "600 K": [-131, -131, -133, -148], "900 K": [-104, -104, -105, -115]}, "conductivity_over_relaxation_time_1e18_per_ohm_m_s": {"300 K": [28, 28, 27, 20], "600 K": [73, 73, 72, 62], "900 K": [120, 120, 120, 110]}, "undoped_seebeck_coefficient_microvolt_per_K": {"300 K": -121, "600 K": -101, "900 K": -91}, "undoped_seebeck_coefficient_with_scattering_by_density_of_states_microvolt_per_K": {"300 K": -192, "600 K": -131, "900 K": -104}, "undoped_conductivity_over_relaxation_time_1e18_per_ohm_m_s": {"300 K": 28, "600 K": 73, "900 K": 120}, "undoped_carriers_of_each_sign_per_cm3": {"300 K": 7.4e+20, "600 K": 1.6e+21, "900 K": 2.3e+21}, "fermi_level_below_the_valence_band_top_eV": {"300 K": [-0.05, -0.05, -0.05, -0.03], "600 K": [-0.12, -0.12, -0.12, -0.1], "900 K": [-0.2, -0.2, -0.2, -0.18]}, "conductivity_mass_in_electron_masses": {"300 K": [17, 18, 18, 19], "600 K": [50, 50, 50, 51], "900 K": [65, 65, 65, 66]}, "seebeck_mass_in_electron_masses": {"300 K": [14, 14, 14, 14], "600 K": [19, 19, 19, 19], "900 K": [24, 24, 24, 24]}, "gap_of_these_bands_eV": 0.03}, "ground_state": {"method": "r²SCAN", "program": "dft", "energy_above_hull_meV_per_atom": 0, "magnetic_order": "none"}, "notes_on_the_results": {"notes": ["The undoped crystal's own electrons and holes change the coefficient by 10 μV/K or more up to 10²¹ per cm³ at 300 K, up to 10²¹ at 600 K and up to 10²¹ at 900 K, and the second set's often at heavier doping and lower temperature too. Those values, of which some even have their sign reversed, hang on the gap, and on giving electrons and holes the same relaxation time. r²SCAN usually makes a gap too narrow.", "The holes are so heavy that they may hop rather than move in bands, which the calculation assumes.", "The bands have a gap of 0.03 eV, against a gap or overlap of under 0.05 eV without spin–orbit coupling. A narrow gap or an overlap can change much with the method, and these results with it. r²SCAN puts empty f bands too low and filled ones too high, so these results would be unreliable if the narrow f bands of Yb lay near a band edge, which this calculation doesn't tell.", "Within 0.3 eV of their top, the valence bands have maxima at a point near k = (0.38, 0.09, 0.02) (3 valleys), at R (one valley, 0.11 eV lower) and at R (one valley, 0.13 eV lower). Here k is in the reciprocal axes of the conventional cell. Valleys with a barrier of under 15 meV between them count as one.", "The holes are so heavy that their band is probably the f band of Yb, so these values are unreliable.", "If the real crystal has a gap, even HSE06 may leave it too narrow or closed, since the structure was relaxed without one, which can move the bonds that set it.", "No doping that was calculated gives the coefficient the carriers' own sign, so they have no power factor.", "The remaining notes are on the crystal's structure and ground state.", "Spin–orbit coupling takes the ground state's density of states at the Fermi level from 0.25 to 0.50 per eV per atom."]}, "run_times": {"this_property": ["r²SCAN+SOC single point with band energies, 3 runs (7 atoms, 686 k-points): from 4 s (bands at 35 k-points) to 9 s (bands at 163 k-points) on 16 vCPUs (AMD EPYC), summing to 22 s.", "BoltzTraP2, band interpolation and Boltzmann transport (7 atoms, 8 bands, 276 irreducible k-points): 11 s on 4 vCPUs (AMD EPYC).", "BoltzTraP2, band interpolation and search for valleys (7 atoms, 8 bands, 276 irreducible k-points): 7 s on 4 vCPUs (AMD EPYC).", "Together these used 7.1 vCPU-minutes."]}}